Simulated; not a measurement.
{"formula": "PtZnSn", "space_group": "Pnma", "property": "Bader charges", "method": {"name": "r²SCAN, with Bader's analysis of the density", "program": "our DFT code", "known_error": "In our tests on over 100 crystals, our DFT code's and VASP's mean charges of an element differed by 0.01 e in the median, and by about 0.3 e at most, in perchlorates, where our DFT code's match a calculation with all the electrons."}, "notes": ["A Bader charge is not an oxidation state: in a salt it's usually smaller, and in an alloy it also counts how the atoms share the space.", "Our own script averages the atoms' charges, and gives any maximum of the density on a bond between two like atoms of a non-metal or metalloid to those atoms.", "Electrons between the atoms, as in an electride, count as an atom's unless the density has a maximum there.", "The values leave out spin–orbit coupling."], "caution": "The crystal's structure or ground state is in some doubt; see the notes after the results.", "values": {"mean_charges_e": {"Pt": -1.29, "Zn": 0.53, "Sn": 0.76}, "mean_basin_volumes_Å3": {"Pt": 24.5, "Zn": 14.4, "Sn": 20.2}}, "structure": {"cell": {"a": 8.795, "b": 4.407, "c": 6.095}, "sites": [["Pt", "4c", 0.1192, 0.25, 0.2516], ["Zn", "4c", 0.3854, 0.25, 0.9936], ["Sn", "4c", 0.3644, 0.25, 0.5007]], "relaxed_in": "r²SCAN", "starting_structure": "a calculated one from the Alexandria database"}, "ground_state": {"method": "r²SCAN", "program": "our DFT code", "energy_above_hull_meV_per_atom": 27, "magnetic_order": "none"}, "notes_on_the_results": {"notes": ["The remaining notes are on the crystal's structure and ground state.", "Another structure of this formula, one from OQMD in space group F-43m, lies 19 meV per atom below the crystal."]}, "run_times": {"this_property": ["Our DFT code, r²SCAN single point with Bader charges (12 atoms, 360 k-points): 38 s on 4 vCPUs (AMD EPYC)."]}}